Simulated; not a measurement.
{"formula": "Hf2PdPt", "space_group": "Pmn2_1", "property": "relaxed structure and formation energy", "method": {"name": "r²SCAN", "program": "dft", "known_error": "On alloys and other crystals with few anions or none in our tests, it missed measured formation enthalpies by 0.05 eV per atom and volumes by 1.5% on average. Its competing phases and elements may have used any of our builds. Put on one zero, their energies agreed within 0.13 meV per atom in nine of ten, but about one magnetic run in fifty ended in another state."}, "notes": ["A learned potential took the relaxation's first steps, and DFT finished it. No distortion of lower symmetry was looked for, except any that an order of spins or orbitals brings, so the crystal may be unstable against one.", "The values with spin–orbit coupling rest on a further run, with no atom moved. All the others leave it out.", "The hull is built from a list of measured and predicted phases of these elements, in the same method. Most of those were relaxed by a learned potential and then loosely by DFT, which in a few left the potential's cell as it was.", "In our tests the cohesive energies of 22 transition metals missed by 0.4 eV per atom on average, and a compound carries its elements' errors in proportion.", "The states at the Fermi level are averaged over about 0.1 eV.", "A label such as Hf1 counts that element's sites, in the structure's order.", "The formation energy is relative to hcp Hf, fcc Pd (ferromagnetic in r²SCAN, unlike the real metal; the moments lower that metal by about 10 meV per Pd atom) and fcc Pt."], "caution": "Some of these results are doubtful; see the notes after them.", "values": {"formation_energy_eV_per_atom": -0.95, "energy_above_hull_meV_per_atom": 7, "cohesive_energy_eV_per_atom": 6.58, "band_gap_eV": 0.0, "states_at_fermi_level_per_eV_per_atom": 0.6, "unenhanced_sommerfeld_coefficient_mJ_per_K2_per_mol_of_atoms": 1.41, "density_g_per_cm3": 14.74, "volume_Å3_per_atom": 18.55, "magnetic_order": "none", "formation_energy_with_spin_orbit_eV_per_atom": -0.955, "band_gap_with_spin_orbit_eV": 0.0, "states_at_fermi_level_with_spin_orbit_per_eV_per_atom": 0.57, "dimensions_of_bonding": 3, "is_polar": true, "nearest_neighbours_Å": {"Hf–Pd": 2.73, "Hf–Pt": 2.77}, "neighbours": {"Hf1": "4 Pt (1 at 2.77, 2 at 2.80 and 1 at 2.90 Å), 3 Pd (2 at 2.82 and 1 at 2.84 Å) and 8 Hf at 3.29 to 3.59 Å", "Hf2": "4 Pd (1 at 2.73, 2 at 2.80 and 1 at 2.90 Å), 3 Pt (2 at 2.79 and 1 at 2.83 Å) and 8 Hf at 3.29 to 3.61 Å", "Pd": "7 Hf at 2.73 to 2.90 Å and 4 Pt (2 at 2.85, 1 at 3.24 and 1 at 3.31 Å)", "Pt": "7 Hf at 2.77 to 2.90 Å and 4 Pd (2 at 2.85, 1 at 3.24 and 1 at 3.31 Å)"}, "lowest_mixture_of_other_formulas": [{"formula": "Hf4PdPt3", "space_group": "Pm", "share_of_atoms": 0.667, "formation_energy_eV_per_atom": -1.094, "structure_is_by_analogy": true}, {"formula": "HfPd", "space_group": "Cmcm", "share_of_atoms": 0.333, "formation_energy_eV_per_atom": -0.684, "structure_is_by_analogy": true}], "energy_above_that_mixture_meV_per_atom": 7}, "structure": {"cell": {"a": 4.392, "b": 6.251, "c": 5.405}, "sites": [["Hf", "2a", 0, 0.0706, 0], ["Hf", "2a", 0, 0.5757, 0.2085], ["Pd", "2a", 0, 0.7014, 0.6924], ["Pt", "2a", 0, 0.2077, 0.513]], "relaxed_in": "r²SCAN", "before_relaxation": {"source": "a guess, made by putting other elements into another crystal's structure, and relaxing or resizing it with learned potentials", "space_group": "Pmn2_1", "cell": {"a": 4.44, "b": 6.219, "c": 5.37}, "sites": [["Hf", "2a", 0, 0.0717, 0], ["Hf", "2a", 0, 0.5766, 0.2161], ["Pd", "2a", 0, 0.704, 0.6964], ["Pt", "2a", 0, 0.2089, 0.5186]]}}, "notes_on_the_results": {"notes": ["Learned potentials relaxed some other structures of this formula and put them higher, and DFT didn't calculate them, so one may still be lower. The nearest is in space group Amm2, and is estimated to lie about 10 meV per atom higher.", "The relaxed crystal is itself among the listed phases, one built by analogy with a form of Gd₂PdPt.", "No lower state came from starting with parallel or opposed spins."]}, "run_times": {"relaxation_and_ground_state": ["The learned potential PET-MAD, first guess at the structure, which DFT may not use (8 atoms): 15 s on 4 vCPUs (AMD EPYC).", "r²SCAN single point, 9 runs (8 atoms): from 21 s (72 k-points, spin-polarised) to 49 s (240 k-points, spin-polarised, light settings) on 4 vCPUs, summing to 5.1 min.", "r²SCAN single point, 2 runs (16 atoms, 120 k-points, spin-polarised, light settings): 68 s each on 16 vCPUs (Intel Xeon).", "r²SCAN relaxation (8 atoms, 240 k-points, 6 steps): 10 s on 16 vCPUs (AMD EPYC).", "r²SCAN single point with band energies (8 atoms, 300 k-points, bands at 270 k-points): 20 s on 16 vCPUs (AMD EPYC).", "r²SCAN single point with density of states (8 atoms, 180 k-points, 1,440-point k-mesh for the density of states): 12 s on 16 vCPUs (AMD EPYC).", "r²SCAN+SOC single point with density of states (8 atoms, 180 k-points, 1,440-point k-mesh for the density of states): 37 s on 16 vCPUs (AMD EPYC).", "Together these used 79 vCPU-minutes."]}}